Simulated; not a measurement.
{"formula": "US2O9", "space_group": "P-1", "property": "effective masses", "method": {"name": "r²SCAN without spin–orbit coupling or phonons, as the bare bands' conductivity masses, averaged over each edge's carriers at 300 K", "program": "The DFT code and BoltzTraP2 26.3.1"}, "notes": ["A carrier's mass is the harmonic mean over directions.", "The distance to the next band is the least at one k-point, among the states within 0.1 eV of the edge.", "A density-of-states mass gives the effective density of states at 300 K, and can lie under the conductivity mass where a band isn't parabolic.", "Values are capped at 50 mₑ. A heavier mass is only rough, and the interpolation's noise can make it far too light.", "In reality an actinide's 5f bands are much changed by spin–orbit coupling and by correlation, which are left out, so the figures for any edge that is made of them are only a rough guide.", "Coordinates of k are in the reciprocal axes of the conventional cell.", "The remaining notes are on the crystal's structure and ground state.", "Where empty 5f levels set the gap, that in r²SCAN can be far narrower than a hybrid functional's, and we haven't tested it against measurement.", "With spin–orbit coupling a gap in r²SCAN is usually too narrow, so it needn't be nearer the real one than the gap without."], "caution": "Some of these results are doubtful; see the notes after them.", "values": {"electron_mass_mₑ": 38, "electron_masses_by_direction_mₑ": {"at 34° from c": 19, "at 4° from b": 44, "at 34° from the normal to the bc plane": "over 50"}, "electron_density_of_states_mass_mₑ": 31, "effective_density_of_conduction_states_at_300_K_per_cm3": 4.3e+21, "conduction_bottom_at": "near k = (0.27, −0.15, 0.27)", "distance_to_the_next_conduction_band_eV": 0.0, "hole_mass_mₑ": 8.7, "hole_masses_by_direction_mₑ": {"at 44° from a": 4.5, "at 12° from b": 12, "at 36° from the normal to the ab plane": 24}, "hole_density_of_states_mass_mₑ": 6.6, "effective_density_of_valence_states_at_300_K_per_cm3": 4.3e+20, "valence_top_at": "Γ", "distance_to_the_next_valence_band_eV": 0.08}, "structure": {"cell": {"a": 6.549, "b": 6.877, "c": 8.052, "alpha": 87.43, "beta": 78.79, "gamma": 75.14}, "sites": [["U", "2i", 0.2051, 0.1984, 0.2524], ["S", "2i", 0.0179, 0.7491, 0.1499], ["S", "2i", 0.3928, 0.259, 0.6448], ["O", "2i", 0.0208, 0.2873, 0.0157], ["O", "2i", 0.0312, 0.7942, 0.5998], ["O", "2i", 0.0992, 0.5651, 0.2374], ["O", "2i", 0.1429, 0.8951, 0.1457], ["O", "2i", 0.2083, 0.1381, 0.7381], ["O", "2i", 0.3323, 0.3173, 0.4812], ["O", "2i", 0.3826, 0.4198, 0.7528], ["O", "2i", 0.4157, 0.908, 0.3739], ["O", "2i", 0.4416, 0.1927, 0.1057]], "relaxed_in": "r²SCAN", "starting_structure": "a calculated one from the Materials Project"}, "ground_state": {"method": "r²SCAN", "program": "dft", "energy_above_hull_meV_per_atom": 0, "magnetic_order": "none"}, "notes_on_the_results": {"notes": ["Electrons, whose edge lies at a point near k = (0.27, −0.15, 0.27): 18.7 mₑ at 34° from c, 44.0 at 4° from b and 420 at 34° from the normal to the bc plane, with a harmonic mean of 38.2. Their density-of-states mass, with all bands and valleys, is 30.8 mₑ. At the edge's own wavevector, the next band lies 0.03 eV higher. Among the states within 0.1 eV of the edge, that vertical distance falls to zero.", "With spin–orbit coupling the conduction bottom is at Γ, so the electrons' masses may differ from these."], "on_the_method": {"known_error": "We have no test on bands as narrow as its electrons' and holes', whose masses depend strongly on the functional, and whose real carriers often hop as small polarons."}}, "run_times": {"this_property": ["r²SCAN single point with band energies, 5 runs (24 atoms, 36 k-points): from 12 s (bands at 1 k-point) to 61 s (bands at 320 k-points) on 16 vCPUs, summing to 3.2 min.", "BoltzTraP2, band interpolation and Boltzmann transport (24 atoms, 13 bands, 348 irreducible k-points): 6 s on 4 vCPUs (AMD EPYC).", "Together these used 51 vCPU-minutes."]}}